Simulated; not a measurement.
{"formula": "PdZn", "space_group": "Pm-3m", "property": "optical response and colour of a metal", "method": {"name": "r²SCAN", "program": "dft", "known_error": "In our tests on 21 metals, its reflectance near 633 nm missed the measured one by 4 percentage points in the median, but by 19 to 28 in copper, TiN and AuAl₂, and in an earlier test by 38 in VN."}, "notes": ["The spectrum is that of independent particles, without local fields or spin–orbit coupling. The free electrons' damping isn't calculated, but taken as 0.1 eV. The transitions between bands are smeared by 0.1 eV, and their lifetimes, which would smooth peaks and dips, are left out.", "A reflectance is a flat surface's at normal incidence, and the colour is that of its mirror reflection in daylight. They and ε are means over polarisations. The film is free-standing and has that mean ε, and the sunlight is AM1.5G. The sphere is far smaller than the wavelength, and a value for a range is a mean over photon energy.", "The lowest plasmon is taken as the first energy at which ε₁ rises through zero with an ε₂ under 2, or under 5 if that zero is sharp."], "caution": "The crystal's structure or ground state is in some doubt; see the notes after the results.", "structure": {"cell": {"a": 3.031}, "sites": [["Pd", "1a", 0, 0, 0], ["Zn", "1b", 0.5, 0.5, 0.5]], "relaxed_in": "r²SCAN", "starting_structure": "a calculated one from the Alexandria database"}, "values": {"unscreened_plasma_energy_of_free_electrons_eV": 7.41, "lowest_plasmon_eV": null, "interband_onset_eV": null, "reflectance_percent": {"450 nm": 48, "550 nm": 49, "633 nm": 62, "650 nm": 65}, "permittivity_at_633_nm": {"ε1": -6.8, "ε2": 7.8}, "interband_ε2": {"0.5 eV": 29, "0.75 eV": 26, "1 eV": 16, "1.25 eV": 9.5, "1.5 eV": 6.7, "2 eV": 7.2, "3 eV": 7.7, "5 eV": 6.8}, "plasmonic_quality_−ε1/ε2_at_633_nm": 0.87, "colour_CIELAB": {"L*": 77, "a*": 7, "b*": 4, "C*": 8}, "sunlight_absorbed_by_an_opaque_piece_percent": 29, "daylight_through_a_10_nm_film_percent": 43, "absorption_of_a_small_sphere_in_water_um2_per_um3": {"400 to 700 nm": 29, "700 to 1350 nm": 3.9}, "mean_interband_ε2_from_800_to_2500_nm": 17}, "ground_state": {"method": "r²SCAN", "program": "dft", "energy_above_hull_meV_per_atom": 11, "magnetic_order": "none"}, "notes_on_the_results": {"notes": ["The mean ε₁ first rises through zero at 3.98 eV, but with an ε₂ of 5.0 that is too damped to count as a plasmon. The mean ε has no plasmon up to 24 eV.", "Up to 8 eV, the mean ε₂ of the transitions between bands has local peaks of 32 at 0.6 eV, 9.4 at 2.6 eV and 8.3 at 4.8 eV. It is already over 1 at 0.3 eV, the lowest energy that is looked at, so no onset is given.", "Between 0.5 and 5 eV, a small sphere of it in water absorbs with its most prominent peak at 3.84 eV, where its cross-section for each volume is 58 μm² per μm³ and ε is −0.52 + 5.4i. The sphere's plasmon needs ε₁ near −3.5 and a small ε₂.", "The remaining notes are on the crystal's structure and ground state.", "The crystal lies 11 meV per atom above another structure of this formula, a measured one (COD 1538775) in space group P4/mmm."]}, "run_times": {"this_property": ["r²SCAN single point with independent-particle optics (2 atoms, 2,000 k-points, 31 bands, k·p interpolation between the k-points): 17 s on 4 vCPUs (AMD EPYC)."]}}